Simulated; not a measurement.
{"formula": "InGeTe3", "space_group": "P-31m", "property": "dielectric response", "method": {"name": "r²SCAN perturbation theory for the field, and r²SCAN+rVV10 finite displacements for the vibrations, at 0 K", "program": "dft", "known_error": "In our tests against measurements, in r²SCAN, electronic permittivities of main-group and closed-shell compounds were typically 4% too high (65 crystals), and static ones under 20 were 4% off (85, mostly measured at room temperature)."}, "notes": ["In our tests on crystals that have gaps under 1.5 eV and no Pb or Bi, the electronic permittivity was up to 40% off.", "The indices and the reflectance, at normal incidence, hold well below the gap and above the vibrations, and the polarisability is by Clausius and Mossotti's relation. A single permittivity is a mean over directions, and the single index and the reflectance follow from the mean electronic permittivity. The principal indices are listed lowest first, and the birefringence is their spread.", "Tensors have x along a and y in the plane of a and b, and a Born tensor is that of the atom at its site's listed position, with a row for each direction of the field.", "The listed frequencies are harmonic, at Γ and transverse, with each degenerate set given once. Stability away from Γ wasn't calculated.", "The values leave out spin–orbit coupling.", "The remaining notes are on the crystal's structure and ground state.", "Without spin–orbit coupling, a narrow gap in r²SCAN+rVV10 of a compound of Sb, Te, Hg or Tl can be too wide as well as too narrow.", "With spin–orbit coupling a gap in r²SCAN+rVV10 is usually too narrow, so it needn't be nearer the real one than the gap without."], "structure": {"cell": {"a": 7.145, "c": 7.215}, "sites": [["In", "2c", "1/3", "2/3", 0], ["Ge", "2e", 0, 0, 0.1667], ["Te", "6k", 0.3468, 0, 0.2639]], "relaxed_in": "r²SCAN+rVV10", "starting_structure": "a calculated one, made by putting other elements into a structure from the Materials Project or the Crystallography Open Database and relaxing it with the learned potential PET-OMat"}, "values": {"static_permittivity": 18.0, "electronic_permittivity": 11.8, "ionic_permittivity": 6.25, "refractive_index": 3.43, "principal_refractive_indices": [2.967, 3.639, 3.639], "birefringence": 0.672, "reflectance_below_the_gap": 0.301, "electronic_polarisability_Å3_per_formula_unit": 29.8, "static_permittivity_tensor": [[22.2, 0, 0], [0, 22.2, 0], [0, 0, 9.63]], "electronic_permittivity_tensor": [[13.2, 0, 0], [0, 13.2, 0], [0, 0, 8.8]], "born_charges_e": [{"site": "In", "mean": 3.72, "tensor": [[4.48, 0, 0], [0, 4.48, 0], [0, 0, 2.2]]}, {"site": "Ge", "mean": 1.62, "tensor": [[2.22, 0, 0], [0, 2.22, 0], [0, 0, 0.41]]}, {"site": "Te", "mean": -1.78, "tensor": [[-2.38, 0, 0.35], [0, -2.08, 0], [0.11, 0, -0.87]]}], "infrared_active_frequencies_cm-1": [57, 69, 91, 108, 147, 180, 235], "permittivity_that_each_adds": [0.04, 1.14, 1.4, 3.04, 0.12, 0.12, 0.39], "other_optical_frequencies_cm-1": [34, 58, 78, 95, 99, 110, 114, 119, 138, 232, 286], "highest_polar_longitudinal_frequency_cm-1": 241}, "ground_state": {"method": "r²SCAN+rVV10", "program": "dft", "energy_above_hull_meV_per_atom": 0, "magnetic_order": "none"}, "notes_on_the_results": {"notes": ["Of the 6.25 that the ions add to the mean permittivity, 3.04 comes from the vibration at 108 cm⁻¹ (kinetic energy 63% Te and 34% In), 1.40 from that at 91 cm⁻¹ (82% Te and 17% In) and 1.14 from that at 69 cm⁻¹ (60% Te, 28% In and 12% Ge). The polar vibrations' mean frequency, weighted by what each adds and taken over inverse squares, is 95 cm⁻¹.", "The lowest optical vibration's kinetic energy is 57% Te and 43% In, and the highest one's 96% Ge.", "The structure's symmetry forbids piezoelectricity."]}, "run_times": {"this_property": ["r²SCAN+rVV10 finite-difference Γ-point phonons with their ground state (10 atoms, 81 k-points): 3.6 min on 16 vCPUs (Intel Xeon).", "r²SCAN DFPT permittivity and Born charges with their ground state, 2 runs (10 atoms): 2.6 min (81 k-points, 160-point k-mesh for the field's response in a reduced basis) and 21 min (7×7×7 k-mesh, 12×12×12 k-mesh for the field's response in a reduced basis) on 16 vCPUs.", "Together these used 7.2 vCPU-hours."]}}